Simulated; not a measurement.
{"molecule": "LuMe2", "what": "The cross section and rate for the ionisation of dimethyllutetium by electrons, with its polarisability, in the gas", "formula": "C2H6Lu", "ligands": {"Me": "methyl"}, "about": "Each species is calculated as one molecule in vacuum, in its lowest form found. Molecules are chosen to fill series, and some have never been made.", "series": ["The ions of MMe2, in the gas", "The ions of LuX2, in the gas", "The ions of LuMeₙ, in the gas"], "method": {"structure": "The lowest form found of the neutral, a doublet, from starts that the learned potential OrbMol-v2 proposed. It was relaxed in ωB97X-D3(BJ), in PySCF.", "cross_section": "The binary-encounter-Bethe (BEB) model of Kim and Rudd (Phys. Rev. A 50, 3954), a formula with no fitted constant, on the binding and kinetic energies of Hartree–Fock orbitals from PySCF 2.15.1. Those are in def2-TZVP. The level with the largest share (99%) of the orbital that ωB97X-D3(BJ)'s ion lacks is moved to ωB97M-V's vertical ionisation energy, as is any that lies above that, and the others keep Hartree–Fock's energies, which are often too deep. The rates depend strongly on those levels, so they're rougher than the peak. It's the total over all the ions that a collision gives, but leaves out excitation followed by autoionisation. Orbitals of like energies are listed together. Atoms beyond Ne have that basis uncontracted, and SBKJC core potentials, after Huo and Kim (Chem. Phys. Lett. 319, 576). Ionisation from those cores is left out. Lu has def2's core potential.", "on_G₀W₀'s_levels": "The same sum, on ωB97X-D3(BJ)'s orbitals in that basis, with their binding energies from PySCF's G₀W₀ (density-fitted, by analytic continuation), and with no level moved. Each estimates a band of the photoelectron spectrum, without spin–orbit coupling, though beyond about 20 eV a real band often breaks up into satellites. Levels that DFT puts deeper than 40 eV only keep DFT's energies, and are marked so. A level's make-up is Löwdin's, in the free atoms' orbitals. Each spin has levels of its own, which only roughly stand for the ion's multiplets.", "dipole_and_polarisability": "ωB97M-V without its VV10 term, in PySCF, with all electrons in x2c-TZVPPall and diffuse functions. The polarisability is the electronic part alone, from the dipole in small static fields."}, "checks_against_measurements": ["On 1 measured peak cross section of a transition metal's compound, BEB on Hartree–Fock's levels is off by 0.30 Å² (2.0%), but that is too few to judge. BEB on G₀W₀'s levels is off by 9.7%.", "The rates, and the cross sections away from the peak, aren't checked.", "On 23 measured first photoelectron bands of transition metals' compounds (mostly closed shells), G₀W₀ is off by a mean of 0.25 eV (2.6%) and at most 0.7 eV, which passes the limit of 5% that was set beforehand. Their deeper levels aren't checked.", "On 16 measured polarisabilities (of hydrides, halides, three metallocenes and OsO4), ωB97M-V is off by a mean of 0.31 Å³ (3.6%), which passes the limit of 6% that was set beforehand, as do its trends. It had no case like this one, so this counts as unchecked."], "vertical_ionisation_energy_eV": {"ωB97M-V": 5.99, "PBE0-D3(BJ)": 6.05, "r²SCAN-D4": 6.09, "B2GP-PLYP-D3(BJ)": 6.0, "CCSD(T)": 5.98}, "Hartree–Fock_orbitals_[binding_eV,kinetic_eV,electrons]": [[6.1, 20.8, 1, "moved to the ionisation energy"], [9.5, 40.1, 1], [9.8, 40.3, 1], [10.3, 33.5, 1], [10.6, 33.1, 1], [14.0, 25.2, 7], [14.2, 24.5, 1], [23.8, 640.3, 2], [24.0, 441.3, 3], [24.0, 842.5, 10], [24.1, 496.8, 1], [24.3, 262.9, 2], [38.9, 99.3, 6], [74.4, 103.8, 2], [180.8, 688.7, 10], [303.8, 435.9, 4], [368.3, 289.8, 6], [553.6, 230.6, 2]], "BEB_cross_section_Å²": {"8 eV": 0.599, "10 eV": 1.15, "12 eV": 1.97, "15 eV": 3.32, "20 eV": 5.83, "30 eV": 8.74, "50 eV": 10.7, "70 eV": 10.9, "100 eV": 10.4, "200 eV": 8.34, "500 eV": 5.21, "1000 eV": 3.37}, "its_peak": {"eV": 66, "Å²": 10.9}, "BEB_rate_coefficient_for_Maxwellian_electrons_m³_per_s": {"kT = 2 eV": {"value": 1.5e-15, "with_the_methods'_highest_and_lowest_ionisation_energies": [1.4e-15, 1.5e-15]}, "kT = 3 eV": {"value": 6.4e-15, "with_the_methods'_highest_and_lowest_ionisation_energies": [6.1e-15, 6.4e-15]}, "kT = 5 eV": {"value": 2.6e-14, "with_the_methods'_highest_and_lowest_ionisation_energies": [2.5e-14, 2.6e-14]}, "kT = 10 eV": {"value": 9.9e-14, "with_the_methods'_highest_and_lowest_ionisation_energies": [9.7e-14, 9.9e-14]}}, "on_G₀W₀'s_levels": {"G₀W₀_levels_[binding_eV,kinetic_eV,electrons,make-up]": [[6.2, 29.6, 1, "55% Lu 6s, 27% Lu 5d"], [8.8, 43.9, 1, "73% C 2p"], [9.0, 44.2, 1, "73% C 2p"], [9.6, 35.9, 1, "71% C 2p"], [9.9, 36.0, 1, "69% C 2p"], [13.2, 28.4, 6, "57% C 2p, 39% H 1s"], [13.3, 25.4, 2, "57% C 2p, 37% H 1s"], [15.8, 850.2, 10, "100% Lu 4f"], [16.0, 852.1, 4, "100% Lu 4f"], [21.0, 35.0, 4, "50% C 2s, 42% H 1s"], [35.7, 101.5, 5, "98% Lu 5p"], [36.2, 101.6, 1, "100% Lu 5p"], [67.0, 107.6, 2, "98% Lu 5s", "DFT's"], [156.7, 696.6, 10, "100% Lu 4d", "DFT's"], [277.9, 435.5, 4, "99% C 1s", "DFT's"], [333.4, 287.2, 6, "100% Lu 4p", "DFT's"], [513.3, 231.0, 2, "100% Lu 4s", "DFT's"]], "BEB_cross_section_Å²": {"8 eV": 0.394, "10 eV": 0.987, "12 eV": 1.86, "15 eV": 3.47, "20 eV": 6.17, "30 eV": 9.61, "50 eV": 12.1, "70 eV": 12.5, "100 eV": 12.1, "200 eV": 9.73, "500 eV": 6.13, "1000 eV": 3.99}, "its_peak": {"eV": 69, "Å²": 12.5}, "BEB_rate_coefficient_for_Maxwellian_electrons_m³_per_s": {"kT = 2 eV": 1.2e-15, "kT = 3 eV": 6e-15, "kT = 5 eV": 2.7e-14, "kT = 10 eV": 1.1e-13}, "agreement": "Its first level, at 6.20 eV, is 4% above ωB97M-V's vertical ionisation energy without its spin–orbit shift. Its peak is 14% above that on Hartree–Fock's levels, and its rate at kT = 3 eV is 7% below theirs."}, "in_ωB97M-V": {"dipole_moment_D": 1.72, "mean_polarisability_Å³": 17.5}, "atoms_in_ωB97X-D3(BJ)_Å": "Lu 0.000 0.000 0.000; C -1.367 1.532 0.987; H -1.334 2.516 0.502; H -1.105 1.692 2.044; H -2.418 1.209 0.977; C 1.192 0.805 -1.766; H 0.939 0.283 -2.701; H 1.028 1.875 -1.949; H 2.275 0.671 -1.623", "run_times": ["ωB97X-D3(BJ) relaxations of a neutral species, with its vibrations, and its single points in four functionals and with spin–orbit coupling, and its ions at that structure, its Hartree–Fock orbitals and its dipole in small fields, in PySCF (9 atoms): 1,479 s on 4 vCPUs (AMD EPYC).", "ωB97X-D3(BJ) single points of a neutral and its cation, with the neutral's Hartree–Fock orbitals and G0W0 levels, in PySCF (9 atoms): 133 s on 4 vCPUs (AMD EPYC)."]}